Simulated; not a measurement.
{"formula": "Li6MnFe(CO3)2(PO4)2", "space_group": "Pm", "property": "magnetic ground state among collinear orders", "method": {"name": "r²SCAN+U (U = 1.7 eV on Mn and 2.5 eV on Fe)", "program": "dft", "known_error": "On oxides and halides with a U in our tests, it told rightly whether a magnet has a net moment or is an antiferromagnet in 158 of 184, missed measured ordered moments by 0.3 μB on average, and gave an order to 10 of 11 that really have none. Its competing phases and elements may have used any of our builds. Put on one zero, their energies agreed within 0.13 meV per atom in nine of ten, but about one magnetic run in fifty ended in another state."}, "notes": ["The moments are spins alone, and a site's is that within a sphere whose radius is about 0.4 of its atom's shortest bond.", "In our tests on oxides, the gap in r²SCAN with a U missed measured ones by 0.5 eV on average, and was about as often too wide as too narrow."], "caution": "Some of these results are doubtful; see the notes after them.", "values": {"magnetic_order": "antiferromagnetic", "kind_of_order_is_decided_in_this_method": true, "net_moment_μB_per_formula_unit": 0.0, "site_moments_μB": {"Mn": [4.15, -4.15], "Fe": [3.43, -3.43]}, "list_of_orders": [{"order": "the ground state's order (spins opposed in half of the Fe–Mn pairs at 4.90 Å, all of the Mn–Mn pairs at 4.95 Å and half of the Fe–Mn pairs at 6.68 Å)", "energy_meV_per_magnetic_atom": -2.5}, {"order": "spins opposed in half of the Fe–Mn pairs at 4.90 Å, none of the Mn–Mn pairs at 4.95 Å and half of the Fe–Mn pairs at 6.68 Å", "energy_meV_per_magnetic_atom": -2.0}, {"order": "spins opposed in all of the Fe–Mn pairs at 4.90 Å, all of the Mn–Mn pairs at 4.95 Å and all of the Fe–Mn pairs at 6.68 Å", "energy_meV_per_magnetic_atom": -1.1}, {"order": "Fe opposed to Mn (spins opposed in all of the Fe–Mn pairs at 4.90 Å, none of the Mn–Mn pairs at 4.95 Å and all of the Fe–Mn pairs at 6.68 Å)", "energy_meV_per_magnetic_atom": -0.6}, {"order": "parallel spins", "energy_meV_per_magnetic_atom": 0}]}, "structure": {"cell": {"a": 4.949, "b": 6.4, "c": 8.529, "beta": 96.95}, "sites": [["Li", "1a", 0, 0, 0], ["Li", "1b", 0.3876, 0.5, 0.2062], ["Li", "2c", 0.4664, 0.2354, 0.8325], ["Li", "2c", 0.9229, 0.2702, 0.3712], ["Mn", "1a", 0.4159, 0, 0.4406], ["Fe", "1b", 0.9813, 0.5, 0.7695], ["C", "1a", 0.5346, 0, 0.1388], ["C", "1b", 0.8565, 0.5, 0.0623], ["P", "1a", 0.9286, 0, 0.6958], ["P", "1b", 0.4563, 0.5, 0.509], ["O", "1a", 0.0186, 0, 0.5314], ["O", "1a", 0.2853, 0, 0.1627], ["O", "1a", 0.6048, 0, 0.9982], ["O", "1a", 0.6137, 0, 0.6798], ["O", "1a", 0.7192, 0, 0.2606], ["O", "1b", 0.1066, 0.5, 0.039], ["O", "1b", 0.3603, 0.5, 0.6719], ["O", "1b", 0.6749, 0.5, 0.9389], ["O", "1b", 0.7721, 0.5, 0.5283], ["O", "1b", 0.784, 0.5, 0.2021], ["O", "2c", 0.0405, 0.1881, 0.798], ["O", "2c", 0.345, 0.3139, 0.4049]], "relaxed_in": "r²SCAN+U (U = 1.7 eV on Mn and 2.5 eV on Fe)", "starting_structure": "a calculated one from the Materials Project"}, "ground_state": {"method": "r²SCAN+U", "program": "dft", "energy_above_hull_meV_per_atom": 57}, "notes_on_the_results": {"notes": ["By their coarse meshes of k-points, the list's energies can be several meV off.", "Spins are opposed in half of the Fe–Mn pairs at 4.90 Å and in half at 4.92 Å. The spins form alternating (110) layers, 3.9 Å apart.", "This is the lowest state found from ten collinear starts. The list's distances and energies, per Mn or Fe atom, are from rougher runs with fewer k-points, on the structure relaxed from parallel spins. With the full k-points, and relaxed only where that promised a gain, this state lies 2.5 meV per Mn or Fe atom below parallel spins. Relaxing this order promised next to no gain, so its structure is the one to which the parallel start relaxed. The list leaves out further states, from −1.1 up.", "The electrons with a U may settle in several states, and this is the lowest that a search found in this cell."]}}